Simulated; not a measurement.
{"formula": "Bi", "space_group": "Pnma", "property": "plasma frequency and Fermi velocity", "method": {"name": "r²SCAN+rVV10", "program": "The DFT code and BoltzTraP2 26.3.1", "known_error": "In our tests on 28 metals, its plasma frequencies missed the measured ones by 13% in the median and were mostly too high, most of all in the magnets Fe and FeSn, at 1.7 and 2.6 times the measured."}, "caution": "Some of these results are doubtful; see the notes after them.", "values": {"plasma_frequency_eV": null, "rms_fermi_velocity_1e5_m_per_s": null, "resistivity_times_mean_free_path_1e-16_ohm_m2": null}, "structure": {"cell": {"a": 13.104, "b": 6.384, "c": 6.633}, "sites": [["Bi", "4c", 0.024, 0.25, 0.1761], ["Bi", "4c", 0.2206, 0.25, 0.6598], ["Bi", "4c", 0.2569, 0.25, 0.2033], ["Bi", "4c", 0.4868, 0.25, 0.7838]], "relaxed_in": "r²SCAN+rVV10", "starting_structure": "a calculated one from the Alexandria database"}, "ground_state": {"method": "r²SCAN+rVV10", "program": "dft", "energy_above_hull_meV_per_atom": 50, "magnetic_order": "none"}, "notes_on_the_results": {"notes": ["The sums over the Fermi surface are at 300 K, without spin–orbit coupling. The plasma frequency is Drude's, unscreened. All electrons are taken to have one mean free path λ, which isn't calculated. Correlations that make electrons heavier are left out. The figures below failed a check, so they are only a guide, and aren't given as values.", "The plasma frequency is 6.13 eV along b, 2.87 along a and 1.22 along c, with a root mean square of 3.97. The root-mean-square velocity is 8.23 × 10⁵ m/s. On their own k-mesh, these sums have 0.31 states per eV and atom at the Fermi level.", "The resistivity times λ is 15.8 × 10⁻¹⁶ Ω m² along b, 38.7 along a and 208 along c, with a harmonic mean of 31.9.", "These figures aren't settled: between the two densest k-meshes that were used, the lowest, the middle and the highest plasma frequency differ by 0.06, 0.01 and 0.51 eV, and their root mean square by 6%.", "These figures fail our check of the slopes at some points, where the interpolated ones are about 7% too shallow.", "The remaining notes are on the crystal's structure and ground state.", "The crystal lies 50 meV per atom above another structure of this formula, a measured one (COD 9009658) in space group R-3m."]}, "run_times": {"this_property": ["r²SCAN+rVV10 single point with band energies, 22 runs (16 atoms, 72 k-points): from 17 s (bands at 36 k-points) to 5.9 min (bands at 1,090 k-points) on 16 vCPUs, summing to 53 min.", "BoltzTraP2, band interpolation and Boltzmann transport, 5 runs (16 atoms): from 4 s (10 bands, 36 irreducible k-points) to 18 s (12 bands, 1,210 irreducible k-points) on 4 vCPUs (AMD EPYC), summing to 44 s.", "BoltzTraP2, band interpolation and Boltzmann transport, 2 runs (16 atoms, 12 bands): 41 s (3,270 irreducible k-points) and 4.8 min (9,051 irreducible k-points) on 32 vCPUs.", "Together these used 17 vCPU-hours."]}}